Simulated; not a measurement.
{"material": "amorphous Hf₄₈Y₃₅Al₁₁Ti₆ oxide", "nominal_atomic_percent": {"Al": 3.97, "Hf": 17.33, "O": 63.9, "Ti": 2.17, "Y": 12.64}, "how_its_cells_were_made": "The learned potential PET-MAD-S 1.6 cooled 6 melts of about 99 atoms (starting temperature 3900 to 4500 K) at 87 to 99 K/ps, with its pressure corrected to DFT's, to 45% of their starting temperature, and then to 300 K in a few ps. VASP, in r²SCAN+rVV10 without spin, then relaxed each glass's atoms and volume at 0 K. Springs kept the hot anions from pairing. So fast a quench leaves more disorder than a real glass has, and the composition may really crystallise or unmix.", "cell": "Number 5 of 6. One cell's values scatter about the glass's.", "atoms_in_the_cell": {"Al": 4, "Hf": 17, "O": 64, "Ti": 3, "Y": 12}, "structure": {"method": "A learned potential's quench, last relaxed in r²SCAN+rVV10 by our DFT code.", "cubic_cell_side_angstrom": 10.822, "positions_angstrom": {"Al": [[4.24, 9.92, 9.78], [9.34, 9.56, 4.71], [8.93, 8.32, 9.48], [8.82, 6.12, 0.54]], "Hf": [[3.14, 7.61, 1.27], [2.23, 2.39, 4.57], [2.37, 1.94, 9.96], [6.69, 4.6, 1.74], [8.03, 1.57, 2.2], [1.87, 5.75, 4.52], [8.11, 3.75, 4.85], [7.95, 1.32, 7.31], [4.36, 5.49, 10.02], [5.38, 2.49, 4.72], [0.82, 5.86, 9.87], [3.14, 3.68, 1.6], [10.62, 7.8, 2.25], [0.17, 0.52, 3.09], [9.59, 0.68, 10.25], [1.12, 9.22, 9.79], [6.72, 10.54, 4.59]], "O": [[4.3, 8.91, 2.37], [0.64, 9.52, 2.34], [1.89, 1.05, 6.23], [6.21, 7.44, 6.15], [9.67, 2.36, 9.19], [10.02, 9.47, 10.23], [2.15, 0.92, 3.09], [9.09, 3.04, 3.28], [4.8, 0.45, 4.61], [4.01, 2.74, 3.3], [0.18, 10.01, 4.95], [7.94, 5.68, 7.64], [2.88, 9.32, 10.76], [1.72, 9.69, 7.81], [8.1, 0.17, 0.72], [7.28, 1.71, 5.17], [3.8, 1.9, 0.76], [10.11, 0.78, 7.14], [9.54, 6.75, 9.86], [6.66, 3.28, 3.28], [7.34, 5.36, 10.76], [7.23, 2.78, 0.75], [0.99, 6.93, 5.85], [1.9, 2.96, 8.4], [0.28, 2.03, 4.45], [3.57, 6.01, 5.71], [10.19, 4.9, 0.31], [8.54, 5.45, 2.29], [4.53, 9.01, 8.32], [0.86, 7.53, 8.67], [1.51, 3.11, 0.59], [10.65, 4.91, 8.28], [8.39, 5.77, 4.97], [1.88, 3.99, 3.19], [8.72, 7.72, 1.48], [6.14, 0.17, 6.87], [0.38, 6.08, 3.05], [8.88, 0.01, 3.53], [3.82, 0.69, 9.05], [2.6, 5.53, 0.48], [3.05, 6.69, 3.1], [7.25, 8.49, 9.9], [9.46, 7.99, 4.0], [8.1, 0.1, 8.85], [9.02, 8.37, 7.74], [4.17, 3.47, 9.52], [5.35, 10.54, 0.15], [4.7, 7.24, 0.15], [5.21, 5.58, 8.13], [0.93, 0.5, 9.99], [10.13, 1.5, 1.48], [3.89, 2.51, 6.02], [8.15, 9.93, 5.91], [6.37, 0.47, 2.67], [1.03, 7.57, 0.51], [6.85, 8.68, 3.65], [2.71, 5.82, 8.77], [1.63, 4.05, 5.78], [6.17, 4.19, 5.69], [8.89, 3.19, 6.58], [6.24, 6.19, 3.09], [4.87, 4.56, 1.04], [3.65, 8.94, 5.67], [6.95, 2.63, 8.46]], "Ti": [[7.92, 6.85, 3.51], [6.4, 5.76, 6.77], [0.66, 10.64, 6.59]], "Y": [[10.71, 3.91, 2.13], [0.17, 2.9, 7.17], [9.95, 6.63, 7.02], [8.51, 4.19, 9.16], [3.92, 10.81, 6.78], [6.83, 9.04, 7.74], [4.12, 0.28, 2.3], [3.44, 4.2, 7.34], [4.72, 7.63, 4.29], [6.8, 9.22, 1.1], [5.7, 1.87, 10.11], [2.76, 7.61, 7.19]]}}, "density": {"method": "The volume that VASP's r²SCAN+rVV10 gave after the learned potential's quench.", "known_error": "It was 4% from the measured density (root mean square) in 45 oxide glasses and dense films.", "g_per_cm3": 7.04}, "thermal_conductivity": {"method": "Calculated by the harmonic theory of Allen and Feldman, in r²SCAN+rVV10 without spin, by our plane-wave PAW DFT code. That relaxed the cell's atoms again at its volume, to 0.003 eV/Å, and found its force constants by perturbation theory, at 500 eV and Γ. They were interpolated to 4×4×4 wavevectors, with the long-ranged forces of the Born charges. A mode's diffusivity sums its couplings to the others by the heat flux, and we gave that sum's delta function a Gaussian's standard deviation of 1.1 meV, which is four spacings of the lower half of the modes. The modes have Bose–Einstein statistics, and the structure is frozen at every temperature. Anharmonicity, the long free paths of sound waves, any electrons' heat and a film's interfaces are left out.", "known_error": "It usually reads low, and it failed its check on films. For about 55 bulk oxide glasses at room temperature, it gave a median 0.8 of the measured value, and 0.65 to 1.1 for eight in ten. About a quarter of those were measured as diffusivities, which we multiplied by our own heat capacities. For 19 oxide and nitride films the median was 0.8 too, but that range was 0.5 to 1.6, and it predicted the changes between one laboratory's films no better than assuming none. In–Zn and In–Ga–Zn oxides read 0.45 to 0.75, and no oxide of Hf or Zr could be checked. Other temperatures are nearly unchecked, and the cold values can be much lower still, as Si₃N₄'s was at 100 K.", "at_300_k_w_per_m_k": 0.837, "along_x_y_and_z_at_300_k_w_per_m_k": [0.821, 0.815, 0.876], "by_temperature_w_per_m_k": {"100 K": 0.418, "150 K": 0.578, "200 K": 0.695, "250 K": 0.778, "300 K": 0.837, "400 K": 0.911, "500 K": 0.952, "600 K": 0.977}}, "dielectric_response": {"method": "Perturbation theory in r²SCAN+rVV10 by our DFT code, on a shifted 2×2×2 mesh, with the ions' part from the harmonic modes at Γ. One soft mode can dominate that part in a cell.", "known_error": "These weren't themselves checked against measurements. In 356 oxide cells both constants were a median 2% above those of a method in VASP, whose static constant erred by about 25% against measured oxides. That one was 1.6 to 1.8 times too high for five of nine films with much La or Zr, and only 0.4 to 0.6 of the four highest measured constants, those of Nb₂O₅, SrTa₂O₆, LaLuO₃ and a bismuth borate.", "electronic_dielectric_constant": 4.12, "static_dielectric_constant": 20.5, "mean_born_charges_e": {"Al": 2.78, "Hf": 4.81, "O": -2.39, "Ti": 4.28, "Y": 3.91}}, "run_times": ["r²SCAN+rVV10 relaxation, perturbation theory with a field and Allen–Feldman sums in our DFT code (100 atoms): 694 s on 16 vCPUs (AMD EPYC)."]}